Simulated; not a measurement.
{"molecule": "BH2(NCO)", "what": "The cross section and rate for the ionisation of (isocyanato)borane by electrons, with its polarisability, in the gas", "formula": "CH2BNO", "ligands": {"NCO": "isocyanato"}, "about": "Each species is calculated as one molecule in vacuum, in its lowest form found. Molecules are chosen to fill series, and some have never been made.", "series": ["The ions of MH2(NCO), in the gas", "The ions of B(NCO)X2, in the gas", "The ions of BH2X, in the gas", "The ions of BH₃₋ₙ(NCO)ₙ, in the gas"], "method": {"structure": "The lowest form found of the neutral, a singlet, from starts that the learned potential OrbMol-v2 proposed. It was relaxed in ωB97X-D3(BJ), in PySCF.", "cross_section": "The binary-encounter-Bethe (BEB) model of Kim and Rudd (Phys. Rev. A 50, 3954), a formula with no fitted constant, on the binding and kinetic energies of Hartree–Fock orbitals from PySCF 2.15.1. Those are in def2-TZVP. The level with the largest share (100%) of the orbital that ωB97X-D3(BJ)'s ion lacks is moved to ωB97M-V's vertical ionisation energy, as is any that lies above that, and the others keep Hartree–Fock's energies, which are often too deep. The rates depend strongly on those levels, so they're rougher than the peak. It's the total over all the ions that a collision gives, but leaves out excitation followed by autoionisation. Orbitals of like energies are listed together.", "on_G₀W₀'s_levels": "The same sum, on ωB97X-D3(BJ)'s orbitals in that basis, with their binding energies from PySCF's G₀W₀ (density-fitted, by analytic continuation), and with no level moved. Each estimates a band of the photoelectron spectrum, without spin–orbit coupling, though beyond about 20 eV a real band often breaks up into satellites. Levels that DFT puts deeper than 40 eV only keep DFT's energies, and are marked so. A level's make-up is Löwdin's, in the free atoms' orbitals.", "dipole_and_polarisability": "ωB97M-V without its VV10 term, in PySCF, with all electrons in x2c-TZVPPall and diffuse functions. The polarisability is the electronic part alone, from the dipole in small static fields."}, "checks_against_measurements": ["On 13 measured peak cross sections of main-group molecules (etchants, CO2 and halides of Si, Ga, Ge and Sn), BEB on Hartree–Fock's levels is off by a mean of 1.54 Å² (20.6%), and it misses the limits that were set beforehand (20% in values, 50% in their differences, and 85% of those with the right sign). Its mean signed error is -9.8%, and its largest is 3.71 Å². Its differences between related molecules are 38% off, and 10 of the 11 that are clearly not zero have the right sign. On those 13, BEB on G₀W₀'s levels is off by 22.7%, and misses the limits too. On 7 more (alcohols, oxides of nitrogen and C2H2), which are too few to judge, the two are off by 12.5% and 20.6%, or 16.1% and 19.5% with a rough value for SiMe4.", "The rates, and the cross sections away from the peak, aren't checked.", "On 240 measured photoelectron bands up to 20 eV, of 50 small closed-shell molecules with no metal (matched in order), G₀W₀ is off by a mean of 0.24 eV (1.6%) and at most 1.0 eV, which passes the limit of 3% that was set beforehand. On 58 measured first bands of closed shells, many with heavy atoms, G₀W₀ is off by a mean of 0.15 eV (1.3%) and at most 0.5 eV, which passes the limit of 3% that was set beforehand. Radicals' aren't checked.", "On 16 measured polarisabilities (of hydrides, halides, three metallocenes and OsO4), ωB97M-V is off by a mean of 0.31 Å³ (3.6%), which passes the limit of 6% that was set beforehand, as do its trends. It had no case like this one, so this counts as unchecked."], "vertical_ionisation_energy_eV": {"ωB97M-V": 10.98, "PBE0-D3(BJ)": 10.84, "r²SCAN-D4": 10.66, "B2GP-PLYP-D3(BJ)": 11.14, "CCSD(T)": 11.13}, "Hartree–Fock_orbitals_[binding_eV,kinetic_eV,electrons]": [[11.8, 42.8, 2, "moved to the ionisation energy"], [12.9, 48.4, 2], [15.0, 31.6, 2], [16.8, 28.2, 2], [18.1, 45.6, 4], [20.2, 69.7, 2], [23.4, 49.1, 2], [34.5, 59.3, 2], [40.3, 75.3, 2], [208.2, 296.7, 2], [310.7, 435.9, 2], [424.3, 601.7, 2], [561.2, 794.4, 2]], "BEB_cross_section_Å²": {"12 eV": 0.0898, "15 eV": 0.477, "20 eV": 1.58, "30 eV": 3.71, "50 eV": 5.7, "70 eV": 6.32, "100 eV": 6.38, "200 eV": 5.32, "500 eV": 3.24, "1000 eV": 2.0}, "its_peak": {"eV": 86, "Å²": 6.42}, "BEB_rate_coefficient_for_Maxwellian_electrons_m³_per_s": {"kT = 2 eV": {"value": 7.3e-17, "with_the_methods'_highest_and_lowest_ionisation_energies": [6.7e-17, 8.4e-17]}, "kT = 3 eV": {"value": 7.3e-16, "with_the_methods'_highest_and_lowest_ionisation_energies": [7e-16, 8e-16]}, "kT = 5 eV": {"value": 5.8e-15, "with_the_methods'_highest_and_lowest_ionisation_energies": [5.7e-15, 6.1e-15]}, "kT = 10 eV": {"value": 3.6e-14, "with_the_methods'_highest_and_lowest_ionisation_energies": [3.6e-14, 3.7e-14]}}, "on_G₀W₀'s_levels": {"G₀W₀_levels_[binding_eV,kinetic_eV,electrons,make-up]": [[11.3, 45.4, 2, "39% N 2p, 23% O 2p"], [12.3, 51.1, 2, "54% N 2p, 37% O 2p"], [14.1, 32.6, 2, "31% B 2p, 29% H 1s"], [15.8, 29.3, 2, "41% H 1s, 21% B 2p"], [16.6, 45.2, 4, "38% O 2p, 36% C 2p"], [17.9, 71.3, 2, "67% O 2p, 21% O 2s"], [21.1, 49.1, 2, "53% N 2p"], [29.7, 60.8, 2, "46% N 2s, 25% C 2p"], [34.6, 76.5, 2, "55% O 2s"], [187.6, 296.2, 2, "99% B 1s", "DFT's"], [283.9, 435.2, 2, "99% C 1s", "DFT's"], [393.0, 601.2, 2, "99% N 1s", "DFT's"], [524.7, 793.7, 2, "100% O 1s", "DFT's"]], "BEB_cross_section_Å²": {"12 eV": 0.0572, "15 eV": 0.517, "20 eV": 1.87, "30 eV": 4.19, "50 eV": 6.34, "70 eV": 6.96, "100 eV": 6.99, "200 eV": 5.79, "500 eV": 3.52, "1000 eV": 2.16}, "its_peak": {"eV": 84, "Å²": 7.05}, "BEB_rate_coefficient_for_Maxwellian_electrons_m³_per_s": {"kT = 2 eV": 7.5e-17, "kT = 3 eV": 8e-16, "kT = 5 eV": 6.6e-15, "kT = 10 eV": 4.1e-14}, "agreement": "Its first level, at 11.27 eV, is 3% above ωB97M-V's vertical ionisation energy. Its peak is 10% above that on Hartree–Fock's levels, and its rate at kT = 3 eV is 10% above theirs."}, "in_ωB97M-V": {"dipole_moment_D": 0.99, "mean_polarisability_Å³": 5.62}, "atoms_in_ωB97X-D3(BJ)_Å": "B 0.000 0.000 0.000; H 0.337 -1.115 -0.257; H 0.649 0.952 -0.319; O -2.871 1.520 1.742; C -2.032 0.906 1.222; N -1.212 0.194 0.708", "run_times": ["ωB97X-D3(BJ) relaxations of a neutral species, with its vibrations, and its single points in four functionals and with spin–orbit coupling, and its ions at that structure, its Hartree–Fock orbitals and its dipole in small fields, in PySCF (6 atoms): 152 s on 4 vCPUs (AMD EPYC).", "ωB97X-D3(BJ) single points of a neutral and its cation, with the neutral's Hartree–Fock orbitals and G0W0 levels, in PySCF (6 atoms): 15 s on 4 vCPUs (AMD EPYC)."]}